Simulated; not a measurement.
{"formula": "SiC", "space_group": "R3m", "property": "point defect", "of": {"defect": "P on C's site", "site": ["C", "3a", 0, 0, 0.1146]}, "method": {"name": "HSE06 supercell at one k-point, with the atoms held where r²SCAN left them after a search in PBEsol, and corrected for its size", "program": "VASP 6.6.1, with our DFT code for the band gap and the permittivities, and pydefect 0.10.1 for the correction"}, "notes": ["Only the nearest neighbours are listed, so longer bonds may be left out.", "The remaining notes are on the crystal's structure and ground state.", "The gap in r²SCAN is typically 20 to 30% too narrow, by our tests."], "caution": "Some of these results are doubtful; see the notes after them.", "values": {"host_band_gap_eV": 2.61, "stable_charges": [1, 0], "transition_levels": [{"charges": "+1/0", "above_valence_band_eV": 2.54, "below_conduction_band_eV": 0.07, "kind": "shallow donor"}]}, "measured": ["Measured on SiC (6H, P63mc): defect level below the conduction band 0.085 eV (for P, donor).", "Measured on SiC (4H, P63mc): defect level below the conduction band 54 meV (for P, donor, shallower of two levels).", "Measured on SiC (6H, P63mc): defect level below the conduction band 73.5 meV (for P, donor, one of three levels).", "Measured on SiC (6H, P63mc): defect level below the conduction band 0.08 eV (for P, donor, shallowest level).", "Measured on SiC (4H, P63mc): defect level below the conduction band 93 meV (for P, donor).", "Measured on SiC (4H, P63mc): defect level below the conduction band 120 meV (for P, donor, cubic site)."], "structure": {"cell": {"a": 3.079, "c": 60.41}, "sites": [["Si", "3a", 0, 0, 0], ["Si", "3a", 0, 0, 0.0834], ["Si", "3a", 0, 0, 0.2083], ["Si", "3a", 0, 0, 0.2917], ["Si", "3a", 0, 0, 0.4584], ["Si", "3a", 0, 0, 0.5833], ["Si", "3a", 0, 0, 0.7084], ["Si", "3a", 0, 0, 0.8333], ["C", "3a", 0, 0, 0.0312], ["C", "3a", 0, 0, 0.1146], ["C", "3a", 0, 0, 0.2395], ["C", "3a", 0, 0, 0.3229], ["C", "3a", 0, 0, 0.4896], ["C", "3a", 0, 0, 0.6147], ["C", "3a", 0, 0, 0.7397], ["C", "3a", 0, 0, 0.8646]], "relaxed_in": "r²SCAN", "starting_structure": "a measured one from the Crystallography Open Database"}, "ground_state": {"method": "r²SCAN", "program": "our DFT code", "energy_above_hull_meV_per_atom": 0, "magnetic_order": "none"}, "notes_on_the_results": {"notes": ["Charges from +1 to −1 were calculated, in a supercell of 144 atoms whose images lie 9.2 Å apart. There, at one mean-value k-point, away from Γ, VASP relaxed twelve defect structures with PBEsol, and then, with r²SCAN, the best at each charge that the defect held. A relaxation stops, often at its first step in the second functional, once it is predicted to gain under 4 meV more in the first or 8 meV in the second, and that gain is counted. One that runs out of steps may have up to 50 meV left. The size correction (after Kumagai and Oba) uses a static permittivity of 9.8 to 10.1 by axis. Of three sites it is on the one that is lowest at a charge of +1, by 0.08 and 0.13 eV in PBEsol. Its other charges were started only there, and on another site its levels may differ. Of the eight sites that C has, only three were calculated.", "VASP then ran HSE06 on two of the defect's structures and on the perfect cell, with the atoms held. Those are the states that were stable in r²SCAN or might become so, and the hybrid hasn't tested any other charge. The valence-band top is the perfect cell's highest level, moved by r²SCAN's step from its k-point to the true top, and the gap of 2.6 eV is HSE06's by our DFT code.", "As the Fermi level rises through the gap, the defect's charge goes from +1 to 0. (+1/0) is shallow: no deeper state of its electron was found, and a hydrogen-like model with a calculated band mass of 0.47 free-electron masses binds it by roughly 0.065 eV. No negative state was found to be stable in the gap.", "Counting from the valence-band top, the study from r²SCAN's energies, in the same gap, has (+1/0) shallow, about 0.065 eV from the conduction-band bottom by a hydrogen-like model.", "At a charge of +1, it has 4 Si at 2.13 Å, where C had 4 Si at 1.89 Å.", "At a charge of −1 the extra electrons spread widely from each of the search's usual starting structures that settled in PBEsol, whose conduction band lies too low. So four distorted starting structures were relaxed again at a k-point where that band lies 0.54 eV higher. None gave a settled structure with those electrons localised in the gap. A DX centre isn't ruled out.", "A shallow level's depth isn't the hybrid's own, since the model takes its mass and permittivity from the study in r²SCAN. HSE06 often makes so wide a gap too narrow, by a few tenths of an eV or, in the widest, by over 2 eV, so levels may lie further from one edge or both than is given, and one just inside the true gap may be missed."], "on_the_method": {"known_error": "Twenty donors' levels were 0.13 eV from measured ones on average, but the eight deeper than 0.1 eV were 0.3 off and the worst 1.2."}}, "run_times": {"this_property": ["Our DFT code, r²SCAN single point (16 atoms, 64 k-points): 6 s on 4 vCPUs (Intel Xeon 6975P-C).", "Our DFT code, HSE06 single point with band energies (16 atoms, 64 k-points, bands at 1 k-point): 32 s on 16 vCPUs (Intel Xeon).", "Our DFT code, r²SCAN single point with band energies (16 atoms, 121 k-points, bands at 4 k-points): 5 s on 4 vCPUs (AMD EPYC 9R45).", "Our DFT code, r²SCAN DFPT Γ-point phonons, permittivity and Born charges with their ground state (16 atoms, 64 k-points, further k-points of its own for the field's response): 25 s on 16 vCPUs (AMD EPYC).", "pydefect, finite-size charge corrections, 12 runs: 2 to 4 s each on 4 vCPUs (AMD EPYC), summing to 33 s.", "Its runs, timed or not, include those on the perfect crystal, and the semilocal search for the defect's structures."]}}